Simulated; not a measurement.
{"formula": "SrZn2O3", "space_group": "Immm", "property": "band gap", "method": {"name": "HSE06, without phonons or spin–orbit coupling, but for the values that name the coupling", "program": "dft", "known_error": "In our tests on 31 oxides and halides of Zn, Cd, Ga, In, Ge, Sn or Sb, HSE06's gap was nearly always narrower than the measured one, by 0.55 eV on average."}, "notes": ["Coordinates of k are in the reciprocal axes of the conventional cell."], "values": {"band_gap_eV": 2.99, "gap_type": "indirect", "valence_top_at": "zone-boundary point k = (0.5, 0.5, 0)", "conduction_bottom_at": "Γ", "least_direct_gap_eV": 3.65, "least_direct_gap_at": "Γ", "band_gap_with_spin_orbit_eV": 2.99}, "structure": {"cell": {"a": 3.322, "b": 4.261, "c": 10.431}, "sites": [["Sr", "2a", 0, 0, 0], ["Zn", "4i", 0, 0, 0.3119], ["O", "2c", 0.5, 0.5, 0], ["O", "4j", 0.5, 0, 0.1986]], "relaxed_in": "r²SCAN", "starting_structure": "a calculated one from the Open Quantum Materials Database"}, "ground_state": {"method": "r²SCAN", "program": "dft", "energy_above_hull_meV_per_atom": 33, "band_gap_eV": 1.87, "magnetic_order": "none"}, "notes_on_the_results": {"notes": ["Spin–orbit coupling doesn't change the gap in r²SCAN on this structure, and so is taken not to change HSE06's."]}, "run_times": {"this_property": ["HSE06 single point with band energies (6 atoms, 144 k-points, bands at 1 k-point): 23 s on 16 vCPUs (AMD EPYC).", "r²SCAN+SOC single point with band energies (6 atoms, 144 k-points, with a search for the band edges): 11 s on 16 vCPUs (AMD EPYC).", "Together these used 9.1 vCPU-minutes.", "Of these, the runs added for a study of the band edges with spin–orbit coupling used 2.9 vCPU-minutes."]}}